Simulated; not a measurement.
{"material": "amorphous B₅₁Al₂₉Si₂₀ oxide", "nominal_atomic_percent": {"Al": 11.15, "B": 19.62, "O": 61.54, "Si": 7.69}, "how_its_cells_were_made": "The learned potential PET-MAD-S 1.6 cooled 6 melts of about 99 atoms (starting temperature 3500 to 4300 K) at 95 to 120 K/ps, with its pressure corrected to DFT's, to 45% of their starting temperature, and then to 300 K in a few ps. VASP, in r²SCAN+rVV10 without spin, then relaxed each glass's atoms and volume at 0 K. Springs kept the hot anions from pairing. So fast a quench leaves more disorder than a real glass has, and the composition may really crystallise or unmix.", "cell": "Number 4 of 6. One cell's values scatter about the glass's.", "atoms_in_the_cell": {"Al": 11, "B": 19, "O": 59, "Si": 7}, "structure": {"method": "A learned potential's quench, last relaxed in r²SCAN+rVV10 by our DFT code.", "cubic_cell_side_angstrom": 10.842, "positions_angstrom": {"Al": [[2.97, 1.98, 3.82], [4.08, 0.4, 6.45], [9.23, 5.43, 4.77], [1.29, 1.42, 6.41], [3.44, 4.42, 2.03], [8.29, 3.1, 3.87], [0.49, 4.56, 0.57], [7.33, 6.05, 2.34], [7.55, 6.28, 7.42], [9.98, 4.91, 8.94], [0.11, 2.48, 8.83]], "B": [[8.12, 8.38, 9.24], [6.78, 8.68, 3.59], [1.65, 7.22, 2.65], [9.94, 7.21, 2.55], [3.31, 4.48, 4.99], [5.75, 1.69, 4.59], [5.45, 5.44, 0.76], [5.03, 4.97, 6.67], [8.69, 1.72, 9.82], [10.07, 3.24, 6.23], [4.97, 1.95, 2.14], [7.56, 10.45, 10.33], [1.37, 5.71, 4.73], [9.22, 6.75, 0.21], [2.64, 7.91, 9.14], [10.16, 2.36, 1.97], [7.55, 3.91, 9.18], [0.43, 7.27, 8.45], [2.94, 8.76, 6.76]], "O": [[1.6, 7.01, 9.11], [4.75, 5.26, 10.41], [1.64, 2.1, 8.06], [4.71, 1.62, 3.55], [2.3, 5.14, 5.59], [7.71, 0.97, 10.39], [6.26, 3.57, 9.06], [3.03, 3.79, 3.78], [0.13, 2.43, 5.66], [8.95, 6.86, 1.63], [9.94, 8.96, 5.83], [10.45, 6.29, 8.03], [3.74, 2.98, 9.54], [4.56, 4.41, 5.48], [8.13, 9.75, 9.34], [0.07, 8.6, 8.25], [10.79, 1.33, 1.23], [10.05, 5.75, 10.68], [4.79, 5.54, 1.95], [0.4, 3.89, 9.78], [6.77, 9.8, 0.41], [2.77, 1.37, 5.47], [7.56, 7.8, 8.18], [0.66, 10.76, 6.85], [0.09, 5.43, 4.84], [10.12, 3.52, 7.59], [3.07, 8.4, 10.33], [3.74, 0.7, 8.15], [9.26, 2.05, 2.94], [9.85, 1.27, 9.33], [6.2, 5.6, 6.66], [1.95, 6.5, 3.76], [8.14, 4.89, 3.44], [3.3, 8.32, 8.02], [4.24, 9.8, 1.3], [6.82, 5.53, 0.76], [7.53, 8.91, 4.75], [1.61, 10.05, 1.04], [8.53, 6.63, 5.92], [6.69, 7.45, 3.08], [3.75, 9.59, 6.09], [8.5, 3.13, 9.78], [6.81, 2.38, 4.21], [5.49, 1.12, 5.76], [6.24, 9.79, 3.02], [2.22, 1.38, 2.41], [8.68, 7.67, 10.29], [4.28, 4.79, 7.81], [10.4, 3.66, 1.68], [1.68, 8.41, 6.24], [4.36, 2.97, 1.59], [5.76, 1.07, 1.5], [9.48, 7.33, 3.83], [2.1, 1.27, 10.45], [9.02, 3.75, 5.46], [8.14, 5.06, 8.62], [2.02, 4.9, 1.23], [2.65, 7.89, 2.06], [0.36, 7.33, 2.13]], "Si": [[2.88, 9.03, 0.94], [8.82, 8.07, 5.16], [1.48, 0.83, 1.09], [4.75, 4.18, 9.22], [0.38, 9.21, 6.79], [2.9, 1.69, 9.09], [5.75, 10.29, 1.56]]}}, "density": {"method": "The volume that VASP's r²SCAN+rVV10 gave after the learned potential's quench.", "known_error": "It was 4% from the measured density (root mean square) in 45 oxide glasses and dense films.", "g_per_cm3": 2.14}, "thermal_conductivity": {"method": "Calculated by the harmonic theory of Allen and Feldman, in r²SCAN+rVV10 without spin, by our plane-wave PAW DFT code. That relaxed the cell's atoms again at its volume, to 0.003 eV/Å, and found its force constants by perturbation theory, at 500 eV and Γ. They were interpolated to 4×4×4 wavevectors, with the long-ranged forces of the Born charges. A mode's diffusivity sums its couplings to the others by the heat flux, and we gave that sum's delta function a Gaussian's standard deviation of 1.8 meV, which is four spacings of the lower half of the modes. The modes have Bose–Einstein statistics, and the structure is frozen at every temperature. Anharmonicity, the long free paths of sound waves, any electrons' heat and a film's interfaces are left out.", "known_error": "It usually reads low, and it failed its check on films. For about 55 bulk oxide glasses at room temperature, it gave a median 0.8 of the measured value, and 0.65 to 1.1 for eight in ten. About a quarter of those were measured as diffusivities, which we multiplied by our own heat capacities. For 19 oxide and nitride films the median was 0.8 too, but that range was 0.5 to 1.6, and it predicted the changes between one laboratory's films no better than assuming none. In–Zn and In–Ga–Zn oxides read 0.45 to 0.75, and no oxide of Hf or Zr could be checked. Other temperatures are nearly unchecked, and the cold values can be much lower still, as Si₃N₄'s was at 100 K.", "at_300_k_w_per_m_k": 0.788, "along_x_y_and_z_at_300_k_w_per_m_k": [0.81, 0.719, 0.834], "by_temperature_w_per_m_k": {"100 K": 0.38, "150 K": 0.531, "200 K": 0.641, "250 K": 0.724, "300 K": 0.788, "400 K": 0.878, "500 K": 0.937, "600 K": 0.978}}, "dielectric_response": {"method": "Perturbation theory in r²SCAN+rVV10 by our DFT code, on a shifted 2×2×2 mesh, with the ions' part from the harmonic modes at Γ. One soft mode can dominate that part in a cell.", "known_error": "These weren't themselves checked against measurements. In 356 oxide cells both constants were a median 2% above those of a method in VASP, whose static constant erred by about 25% against measured oxides. That one was 1.6 to 1.8 times too high for five of nine films with much La or Zr, and only 0.4 to 0.6 of the four highest measured constants, those of Nb₂O₅, SrTa₂O₆, LaLuO₃ and a bismuth borate.", "electronic_dielectric_constant": 2.23, "static_dielectric_constant": 4.47, "mean_born_charges_e": {"Al": 2.69, "B": 2.21, "O": -1.61, "Si": 3.3}}, "run_times": ["r²SCAN+rVV10 relaxation, perturbation theory with a field and Allen–Feldman sums in our DFT code (96 atoms): 375 s on 16 vCPUs (AMD EPYC)."]}